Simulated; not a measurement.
{"formula": "Co3VSe2S2", "space_group": "Cmm2", "property": "refractive index and optical absorption", "method": {"name": "r²SCAN by independent particles, moved to HSE06's gap, without excitons, local fields, phonons or spin–orbit coupling", "program": "dft", "known_error": "We have no test on magnets, and in our tests on 54 other crystals with direct gaps over 1.2 eV, it missed the refractive index measured below the gap by 3% on average."}, "notes": ["HSE06 can open a false gap in a magnetic chalcogenide, pnictide or intermetallic compound of V, Cr, Fe, Co or Ni that is really a metal, or make a real gap far too wide: in one of our tests three times the measured one.", "The onsets share the error of HSE06's gap. In our tests on 44 magnetic insulators of 3d metals, HSE06 missed the measured gap, mostly an edge of absorption, by 0.7 eV on average, and was usually too wide.", "The remaining notes are on the crystal's structure and ground state.", "r²SCAN's large moments can open a gap in a chalcogenide or pnictide of Fe, Co or Ni that is really a metal, as FeSe is, though a real gap may also be over twice as wide.", "r²SCAN can choose the wrong magnetic order, or give one to a crystal that really has none.", "r²SCAN puts the magnetic metals Cr, Fe and Co too low in energy beside many of their compounds, so this crystal's energy above the hull may be too high."], "caution": "Some of these results are doubtful; see the notes after them.", "values": {"refractive_index_at_long_wavelengths": 3.14, "electronic_permittivity": 9.89, "refractive_index_at_589_nm": 4.15, "refractive_index_at_589_nm_by_polarisation": {"along a": 4.18, "along b": 4.0, "along c": 4.3}, "birefringence_at_long_wavelengths": 0.372, "birefringence_at_589_nm": 0.345, "abbe_number": null, "onset_of_direct_absorption_at_1_per_μm_eV": 1.78, "onset_above_band_gap_eV": 0.03, "onset_of_direct_absorption_at_10_per_μm_eV": 2.0, "direct_absorption_at_589_nm_per_μm": 21, "efficiency_of_an_ideal_solar_cell_0.5_μm_thick_by_direct_absorption_percent": 26.9}, "structure": {"cell": {"a": 7.486, "b": 7.789, "c": 5.37}, "sites": [["Co", "2a", 0, 0, 0], ["Co", "4c", 0.25, 0.25, 0.4548], ["V", "2a", 0, 0, 0.5015], ["Se", "4e", 0, 0.253, 0.7416], ["S", "4d", 0.24, 0, 0.2521]], "relaxed_in": "r²SCAN", "starting_structure": "a calculated one from the Open Quantum Materials Database"}, "ground_state": {"method": "r²SCAN", "program": "dft", "energy_above_hull_meV_per_atom": 33, "magnetic_order": "antiferromagnetic"}, "notes_on_the_results": {"notes": ["Every transition is moved up by 0.96 eV, which makes the least direct gap 1.78 eV, as in HSE06. The band gap in HSE06 is 1.75 eV, and without phonons nothing is absorbed between the two.", "The transition across r²SCAN's least direct gap is weak: its Kane energy 2|p|²/m is 0.14 eV, as a mean over polarisations (0.00 along a, 0.41 along b and 0.00 along c). No transition at that point up to 3.0 eV higher has a mean Kane energy of 1 eV.", "Some polarisation reaches 1 per μm at 1.78 eV, and at 1.89 eV all of them do, a spread of 0.11 eV. By axis, it is first reached at 1.89 eV along a, 1.78 eV along b and 1.81 eV along c.", "Up to 9 eV, the mean ε₂, smoothed by 0.1 eV, has peaks of 13 at 3.3 eV and 5.6 at 6.7 eV.", "Light of 589 nm lies above the direct gap, so the index there is the real part of a complex one, which we haven't tested and which can change fast with the wavelength. The mean index doesn't rise from 656 nm to 486, where it is 4.01 and 3.79, so it has no Abbe number.", "Sunlight (AM1.5G) offers 21.1 mA/cm² above the band gap of 1.75 eV, of which a film 500 nm thick on a mirror, with no reflection at its front, absorbs 20.1. With only the radiative loss of a perfect absorber with that gap, a film's efficiency would be 26.9%. That is as uncertain as the absorption near the edge.", "The shift exceeds the gap that it corrects, so the strength of the absorption near the edge is uncertain. Where that absorption is strong, the index is uncertain too, even at long wavelengths. In a magnet one shift for all transitions is crude, and those within an ion's own shell, which colour many such crystals, are missing. Its magnetic order, with its orbitals, has less symmetry than the given structure, and so adds to any difference between polarisations. Domains, or warmth, would average that part out.", "The order of its spins splits polarisations that the given structure makes alike, so the spread of the onsets is unsure, and the birefringence may owe something to that order.", "The remaining notes are on the crystal's structure and ground state.", "In its magnetic order, a distortion strains the crystal by up to 0.9% and shifts atoms by up to 0.07 Å, which is averaged out in the structure that is given."]}, "run_times": {"this_property": ["HSE06 single point with band energies (16 atoms, 24 k-points, bands at 7 k-points, spin-polarised): 2.5 min on 16 vCPUs (AMD EPYC).", "r²SCAN single point with independent-particle optics, 2 runs (16 atoms, 128 k-points, spin-polarised): 94 s (1 k-point for the optics, 63 empty bands) and 33 min (101 empty bands, k·p interpolation between the k-points) on 16 vCPUs (AMD EPYC).", "Together these used 9.8 vCPU-hours."]}}